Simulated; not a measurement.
{"formula": "AlAs", "space_group": "F-43m", "property": "the optical frequencies, with the atoms that move in each", "method": {"name": "lattice dynamics at Γ, starting from the crystal as relaxed in revPBE", "program": "our DFT code", "run_in": "revPBE", "as_run": ["Our DFT code calculated the vibrations at Γ by perturbation theory in revPBE, for the relaxed crystal."], "in_general": "The harmonic frequencies at the zone centre of the primitive cell are calculated in the ground state's own method and magnetic order, for a metal or an insulator. They leave out the longitudinal shift, anharmonicity and the rest of the zone, so they can't show that a crystal is stable. Against 15 or more crystals' measurements, r²SCAN's and HSE06's highest frequency was typically 2 or 3% off, more if soft. Our DFT code gives the force constants, or VASP the forces on displaced atoms, from which our own scripts take them. The scripts impose the crystal's symmetry and the acoustic sum rule, and find the modes."}, "notes": ["Our DFT code calculated the vibrations at Γ by perturbation theory in revPBE, for the relaxed crystal."], "structure": {"cell": {"a": 5.76}, "sites": [["Al", "4a", 0, 0, 0], ["As", "4c", 0.25, 0.25, 0.25]], "relaxed_in": "revPBE", "starting_structure": "a measured one from the Crystallography Open Database"}, "values": {"lowest_optical_vibration_at_Γ_in_cm⁻¹": 341, "highest_vibration_at_Γ_without_the_longitudinal_shift_in_cm⁻¹": 341}, "notes_on_the_results": {"notes": ["Optical vibrations at Γ in cm⁻¹: 341 (×3). Its kinetic energy is 74% Al and 26% As. In a polar crystal these are the transverse frequencies.", "Each element's frequency in cm⁻¹, if one of its atoms moved in every primitive cell, all in step, with the other atoms held, as a root mean square over sites and directions: Al 293 and As 176. The root mean square of all the frequencies at Γ, with the three acoustic ones as zero, is 241 cm⁻¹."]}, "run_times": {"this_calculation": ["Our DFT code, revPBE DFPT Γ-point phonons with their ground state (2 atoms, 7×7×7 k-mesh): 3 s on 4 vCPUs (Intel Xeon)."]}}